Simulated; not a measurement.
{"formula": "Tl2BrF3", "space_group": "C2/m", "property": "Bader charges", "method": {"name": "r²SCAN+rVV10, with Bader's analysis of the density", "program": "our DFT code", "known_error": "In our tests on over 100 crystals, our DFT code's and VASP's mean charges of an element differed by 0.01 e in the median, and by about 0.3 e at most, in perchlorates, where our DFT code's match a calculation with all the electrons."}, "notes": ["Sites are numbered by element in the order of the structure's list, and are given only where an element's atoms differ by 0.05 e or more.", "A Bader charge is not an oxidation state: in a salt it's usually smaller, and in an alloy it also counts how the atoms share the space.", "Our own script averages the atoms' charges, and gives any maximum of the density on a bond between two like atoms of a non-metal or metalloid to those atoms.", "The values leave out spin–orbit coupling.", "The remaining notes are on the crystal's structure and ground state.", "The gap of a halide in r²SCAN+rVV10 is typically 25 to 35% too narrow, by our tests."], "values": {"mean_charges_e": {"Tl": 1.29, "Br": -0.41, "F": -0.73}, "charges_of_unlike_sites_e": {"Tl1": 1.72, "Tl2": 0.87}, "mean_basin_volumes_Å3": {"Tl": 23.9, "Br": 37.3, "F": 14.4}}, "structure": {"cell": {"a": 16.909, "b": 4.37, "c": 8.083, "beta": 120.25}, "sites": [["Tl", "4i", 0.1199, 0, 0.1951], ["Tl", "4i", 0.3831, 0, 0.1863], ["Br", "4i", 0.1689, 0, 0.5484], ["F", "4i", 0.0265, 0, 0.8719], ["F", "4i", 0.2073, 0, 0.0737], ["F", "4i", 0.3947, 0, 0.8667]], "relaxed_in": "r²SCAN+rVV10", "starting_structure": "a calculated one from the Alexandria database"}, "ground_state": {"method": "r²SCAN+rVV10", "program": "our DFT code", "energy_above_hull_meV_per_atom": 7, "magnetic_order": "none"}, "run_times": {"this_property": ["Our DFT code, r²SCAN+rVV10 single point with Bader charges (12 atoms, 160 k-points): 7 s on 16 vCPUs (AMD EPYC)."]}}